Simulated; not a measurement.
{"property": "binding of a point defect to a dislocation", "host": "GaP", "host_structure": "zinc-blende", "dislocation": "perfect screw dislocation", "burgers_vector": "1/2⟨110⟩, 3.86 Å long", "line": "⟨110⟩", "form": "glide set, reconstructed with a double period, which in r²SCAN lies 0.04 eV/Å above the lowest form found", "defect": "Se in place of P", "series": ["Substitutes for P, and its vacancy, at the perfect screw dislocation (glide set) in GaP, by defect", "Se in place of P at the dislocations of GaP, by dislocation"], "definition": "The defect's energy in the perfect crystal less that at its best place found at the core, each over the same cell without it, so that a positive value means attraction. The defect is defined by the atoms added and removed, and may take any shape. The main value has the Fermi level at the middle of each method's own gap, and on each side the charge that HSE06 makes stable there, among those found. The cores' own bands keep their filling.", "cell": "A periodic cell of 576 atoms, 15.4 Å long along the line, has two straight dislocations of opposite sign. Each lies 19 Å from the nearest other, and the cell was strained to cancel its mean stress, except along the line. They were begun undissociated, and the cell is too small for widely split partials. One dislocation takes the defect.", "method": "Plane-wave PAW DFT in our DFT code, at 0 K, with no vibrations or spin–orbit coupling. Every run has a cutoff of 330 eV (the middle of its fade, and below the program's default for many elements) and Gaussian smearing of 0.01 eV. r²SCAN relaxed the structures, at its own lattice. The values in HSE06 and a dielectric-dependent r²SCAN hybrid (10.7% exact exchange, which is 1/ε∞ in r²SCAN) are single points on those. Each supercell's energy follows our DFT code's search for lower electronic states, magnetic ones included. The reference is a perfect supercell of 576 atoms with the same length along the line. Forces are under 0.02 eV/Å, at the k-point (¼, ¼, ¼). Charged cells have Kumagai and Oba's correction, with r²SCAN's static permittivity (a mean of 11.4), and the two cells are aligned by the potential at the atoms farthest from the cores. A charge counts only where our own test finds its carriers bound to the defect, and not spread through the cell or along a core. A carrier that only a hybrid's own relaxation would trap is missed.", "search": "At the core the learned potential PET-MAD made 63 relaxations, from unlike sites and from random leaps. At each charge of the main search another learned potential relaxed 43 starts. DFT relaxed 24 structures: the lowest of those and some sites picked for their strain or bonding, and at other charges its own lowest and some with a bond opened. The perfect crystal was searched likewise, with 6 in DFT.", "known_errors": "This kind of calculation missed its small check against measurements. In Si, r²SCAN binds neutral O 44% and neutral B 90% more strongly than measured, and neutral Au 53% more weakly, though measurements average over sites. A weaker check of sites, mostly against images of nitride alloys, passed with 9 of 10: in eight cases in GaN, AlN and diamond (four from one experiment) r²SCAN puts the solute on the observed side of the core, as its size alone would, and in GaN it picks the dislocation that gathers more Al, but not the one that gathers more Mg. Binding energies in other hosts, and the charge levels, are unchecked. In 15 repeats, a cell with 1.8 times the atoms changed r²SCAN's binding by 0.025 eV (3%) on average, and by up to 0.08 eV (20%) for a charged dopant in GaAs. In 5, a longer line changed it by 0.016 eV (1%) on average. In 29 random cases, two searches from different seeds, one twice as wide and neither with exchanges of atoms, gave main values within 0.05 eV in 25. For a vacancy and an interstitial in SiC they differed by 0.6 and 0.7 eV (19 and 66%). In 6 cases the energy at some charge differed by over 0.1 eV, so the other charges and the levels are less sure. On 67 bindings in 14 semiconductors, r²SCAN in VASP differed by 0.024 eV (2%) on average, and at most by 0.18 eV (43%), for Cu in InP. That leaves out five in which VASP ended in another spin state, and those in which it gave no value. In 58 tests of r²SCAN, PBEsol and RPBE on small cells, these settings gave forces within 0.5% of those at 600 eV with the default cores.", "charge": {"at_the_core": 1, "in_the_perfect_crystal": 1}, "binding_energy_eV": {"r²SCAN": 0.31, "HSE06": 0.31, "dielectric-dependent r²SCAN hybrid": 0.32}, "agreement": "All find attraction. They span 0.01 eV, or 3% of their mean size.", "by_charge": {"+1": {"r²SCAN at the core": "4 Ga at 2.50–2.62 Å, 0.0 μB", "r²SCAN in the perfect crystal": "4 Ga at 2.53 Å, 0.0 μB", "binding_eV": {"r²SCAN": 0.31, "HSE06": 0.31}}, "0": {"r²SCAN at the core": "3 Ga at 2.41–2.46 Å, 1.0 μB", "r²SCAN in the perfect crystal": "leaves electrons in a band"}, "−1": {"r²SCAN at the core": "3 Ga at 2.37–2.43 Å, 0.0 μB", "r²SCAN in the perfect crystal": "3 Ga at 2.47 Å, 0.0 μB, and metastable, as freeing carriers to a band gains 0.35 eV"}, "−2": {"r²SCAN at the core": "changes the other dislocation's bonds, probably by passing carriers to it", "r²SCAN in the perfect crystal": "not calculated"}, "−3": {"r²SCAN at the core": "changes the other dislocation's bonds, probably by passing carriers to it", "r²SCAN in the perfect crystal": "leaves electrons in a band"}}, "charge_levels": {"about": "Transitions between the charges that count, in eV above the perfect crystal's valence edge, so with no shallow, hydrogen-like ones. HSE06 has only the charges that r²SCAN makes stable, or nearly so, in or near its gap, at the core or in the crystal. The core's are given only within the window in which the clean core stays neutral, as judged by the clean array's bands and by opening a bond to trap two carriers. Here it's narrowed by a deeper trap, which separate runs found by relaxing a guest's charged form without the guest.", "r²SCAN": {"crystal's_gap": 1.85, "in_the_perfect_crystal": "none found", "window": [0.16, 1.29], "at_the_core": {"+1/−1": 0.83}, "binding_eV_with_the_Fermi_level_at_the_window's_ends": [0.31, 1.23]}, "HSE06": {"crystal's_gap": 2.23, "in_the_perfect_crystal": "none found", "window": [0.4, 1.68], "at_the_core": {"+1/−1": 1.14}, "binding_eV_with_the_Fermi_level_at_the_window's_ends": [0.31, 1.39]}}, "by_place": {"about": "r²SCAN's binding at each unlike place that it relaxed, with the charge +1 there and in the perfect crystal.", "columns": ["x from the core's middle (Å)", "y", "the clean site's volume (% over the crystal's)", "nearest atoms", "binding (eV)"], "rows": [[-3.1, -0.2, 4.7, "4 Ga at 2.50–2.62 Å", 0.31], [-1.0, 3.0, 4.9, "4 Ga at 2.50–2.63 Å", 0.31], [2.5, 2.8, 2.5, "4 Ga at 2.44–2.94 Å", 0.21], [2.5, 2.8, 3.0, "4 Ga at 2.43–2.85 Å", 0.2], [0.5, -0.4, 1.3, "3 Ga at 2.40–2.52 Å", 0.18], [3.9, -0.3, -4.0, "4 Ga at 2.46–2.59 Å", 0.03], [-9.6, -9.6, 0.1, "4 Ga at 2.53 Å", 0.02, "between the dislocations"], [0.5, -0.3, 1.3, "3 Ga + 1 P at 2.47–2.74 Å", -0.3]]}, "structures_in_r²SCAN": {"about": "Of the main states. Atoms are given in Å from the guest, with z along the line, and at the core y normal to {111}. The crystal's nearest neighbours are 2.36 Å apart. A Löwdin charge depends on its basis, and suits only a comparison of the two places.", "clean_core": {"period_ang": 7.71, "in_7.71_ang_of_line": {"rings_of_3_4_5_or_7_atoms": {"5": 4, "7": 8}, "atoms_without_their_four_usual_neighbours": {"Ga bonded to 1 Ga and 3 P": 2, "P bonded to 3 Ga and 1 P": 2}}, "shortest_and_longest_bonds_ang": {"Ga–P": [2.3, 2.52], "P–P": [2.3, 2.3], "Ga–Ga": [2.62, 2.62]}, "least_and_greatest_bond_angle_deg": [91, 127]}, "at_the_core": {"ang_from_the_core's_middle": 3.1, "clean_site's_Voronoi_volume_percent_over_the_crystal's": 4.7, "clean_site's_neighbours": {"Ga": 4}, "electron's_potential_energy_at_the_clean_site_over_the_far_atoms'_eV": 0.14, "nearest_atoms": "4 Ga at 2.50–2.62 Å", "ang_off_its_site": 0.01, "host_atoms_that_moved_over_0.3_bonds": 0, "Lowdin_charge_e": -0.04, "moment_added_to_the_cell_muB": 0.0, "charge_correction_eV": 0.07, "atoms": ["Se 0.00 0.00 0.00", "Ga -1.21 0.82 2.02", "Ga -1.30 0.85 -2.05", "Ga 0.09 -2.52 0.64", "Ga 2.22 0.95 -1.02", "P 1.31 -3.15 -1.20", "P 3.61 -0.22 0.49", "P -1.21 3.14 1.63", "P -0.10 -0.04 -3.81", "P -2.15 -3.18 0.51", "P -3.42 -0.04 -1.82", "P 2.14 3.24 -0.63", "P -0.10 -0.05 3.94", "P -3.38 -0.05 2.03", "Ga 0.09 -2.37 -3.27", "P -1.20 3.19 -2.23", "Ga 2.03 0.88 -3.60"]}, "in_the_perfect_crystal": {"nearest_atoms": "4 Ga at 2.53 Å", "ang_off_its_site": 0.0, "host_atoms_that_moved_over_0.3_bonds": 0, "Lowdin_charge_e": 0.01, "moment_added_to_the_cell_muB": 0.0, "charge_correction_eV": 0.07, "atoms": ["Se 0.00 0.00 0.00", "Ga -1.19 0.84 2.06", "Ga -1.19 0.84 -2.06", "Ga 2.38 0.84 0.00", "Ga 0.00 -2.53 0.00", "P 0.01 -0.01 3.88", "P 0.01 -0.01 -3.88", "P -1.12 3.17 -1.93", "P 3.35 -0.01 1.95", "P -1.12 3.17 1.93", "P 2.23 3.17 0.00", "P 3.35 -0.01 -1.95", "P -3.36 -0.01 1.93", "P -3.36 -0.01 -1.93", "P 1.12 -3.16 1.95", "P 1.12 -3.16 -1.95", "P -2.25 -3.16 0.00"]}}, "run_times": ["r²SCAN relaxation of the host alone in the dipole's cell, with a search for lower electronic states, in our DFT code (576 atoms): 46 s on one H200.", "a search of a defect's sites and shapes, with the learned potential PET-MAD, 2 runs (576 atoms): 148 to 258 s each on 16 vCPUs (AMD EPYC, AMD EPYC 9755).", "r²SCAN relaxation of the defect in the dipole's cell, with a search for lower electronic states, in our DFT code, 24 runs (576 atoms): 46 to 110 s each on one H100.", "relaxations with a learned potential, and not DFT, 9 runs (576 atoms): 5 to 11 s each on one shared H100.", "HSE06 single point of the defect in the dipole's cell, with a search for lower electronic states, in our DFT code, 3 runs (576 atoms): 110 to 119 s each on one H100.", "HSE06 single point of the host alone in the dipole's cell, with a search for lower electronic states, in our DFT code (576 atoms): 79 s on one H200.", "r²SCAN relaxation of carriers that the clean core traps, in the dipole's cell, with a search for lower electronic states, in our DFT code, 4 runs (576 atoms): 43 to 82 s each on one H200.", "HSE06 single point of carriers that the clean core traps, in the dipole's cell, with a search for lower electronic states, in our DFT code (576 atoms): 101 s on one H100.", "HSE06 single point of carriers that the clean core traps, in the dipole's cell, with a search for lower electronic states, in our DFT code, 2 runs (576 atoms): 78 to 92 s each on one H200.", "dielectric-dependent r²SCAN hybrid single point of the defect in the dipole's cell, with a search for lower electronic states, in our DFT code (576 atoms): 149 s on one H100.", "dielectric-dependent r²SCAN hybrid single point of the host alone in the dipole's cell, with a search for lower electronic states, in our DFT code (576 atoms): 114 s on one H200.", "r²SCAN relaxation of the host alone in the perfect supercell, with a search for lower electronic states, in our DFT code (576 atoms): 35 s on one H200.", "r²SCAN relaxation of the defect in the perfect supercell, with a search for lower electronic states, in our DFT code, 6 runs (576 atoms): 45 to 127 s each on one H100.", "HSE06 single point of the defect in the perfect supercell, with a search for lower electronic states, in our DFT code, 2 runs (576 atoms): 114 to 119 s each on one H100.", "HSE06 single point of the host alone in the perfect supercell, with a search for lower electronic states, in our DFT code (576 atoms): 79 s on one H200.", "dielectric-dependent r²SCAN hybrid single point of the defect in the perfect supercell, with a search for lower electronic states, in our DFT code (576 atoms): 140 s on one H100.", "dielectric-dependent r²SCAN hybrid single point of the host alone in the perfect supercell, with a search for lower electronic states, in our DFT code (576 atoms): 112 s on one H200."]}